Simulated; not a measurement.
{"material": "amorphous SiO₂/largely crystalline HfO₂ with an oxide layer of 50% Tl and 50% Y", "family": "dipole layers between amorphous silica and largely crystalline hafnia", "design": {"dopant": "Y", "codopant": "Tl", "share": 50}, "added_cations_1e14_per_cm2": {"Tl": 3.63, "Y": 3.63}, "method": "Learned potentials made this structure. NEP89 quenched the two films, and PET-MAD relaxed them, and then, with every mass set to 25 u, melted the middle of the stack at 5000 K, held it at 3200 K for 4.5 ps, cooled it to 1400 K in 9 ps and then to 100 K, and relaxed it. r²SCAN at 500 eV (PAW, Γ point, dipole correction) then relaxed it for up to 12 steps, towards 0.12 eV/Å. Atoms tagged 0 stayed where the potentials put them, and those tagged 2 moved as one body. The undoped stacks' and crystalline oxides' values were calculated beforehand in the DFT code, with the same PAW files. A threshold shift is the vacuum step of a blank, which is the same stack with a layer of HfO₂, less this stack's.", "check_against_measurements": "This method missed its check: for six elements, differences between mean shifts were 0.32 V off, where 0.25 was allowed and predicting no change gives 0.44. That supports a large change's direction, and not its size. The other quantities are unchecked. No measured shift was compared for Tl. Measured with Y alone, in other stacks: −0.14 V for 0.1 nm of its oxide, and −0.22 V for 0.7 nm (Zheng et al., IEEE Transactions on Electron Devices, 2022).", "limits": "There is no silicon channel, gate metal or fixed charge, and the layer was put at the interface by hand. The potentials have no explicit long-range electrostatics. PET-MAD's energies favour large dipoles more than r²SCAN's do, so it probably exaggerates differences between layers. The slab's free faces can set its gap. The melt's height is fixed by an assumed volume for each oxide, which the added thickness mostly repeats.", "note": "This is one small glass. Its step scatters from glass to glass by 0.6 to 1.2 V, depending on the layer, so only the mean of many is a prediction. A state's shares are as the DFT code divides it among the atoms, and another division would give other shares.", "zero_of_the_shifts": "The blank only adds HfO₂ to HfO₂, which should shift nothing, yet its vacuum step lies 0.26 ± 0.05 V from that of the stack with no layer, for an unknown cause. So the zero of these shifts is unsure by about that much, and those from the blank were mostly more negative than the measured ones.", "threshold_shift_of_all_cells_V": {"mean": -0.823, "standard_error": 0.08, "cells": 124, "mean_from_the_stack_with_no_layer": -0.56}, "r2SCAN": {"vacuum_step_hafnia_less_silica_eV": 0.726, "slab_gap_eV": 2.715, "highest_filled_state_shares": {"O": 0.95, "Si": 0.0, "Hf": 0.05, "Y": 0.0, "Tl": 0.0}, "lowest_empty_state_shares": {"O": 0.55, "Si": 0.41, "Hf": 0.0, "Y": 0.0, "Tl": 0.03}, "threshold_shift_V": -2.366, "largest_force_left_eV_per_angstrom": 0.408, "dopants": {"Tl": {"effective_coordination_number": 4.96, "oxygen_bond_angstrom": 2.698, "share_of_its_oxygens_on_Si": 0.61, "share_of_its_oxygens_on_Hf": 0.43}, "Y": {"effective_coordination_number": 5.07, "oxygen_bond_angstrom": 2.241, "share_of_its_oxygens_on_Si": 0.21, "share_of_its_oxygens_on_Hf": 0.84}}, "Si_O_Si_bridges": 43, "oxygens_on_one_Si": 9, "O_O_bonds": 0}, "HSE06_on_that_structure": {"vacuum_step_hafnia_less_silica_eV": 0.716, "slab_gap_eV": 3.425}, "structure_from_the_learned_potentials": {"cell_angstrom": [10.5, 10.5, 29.0], "elements": "O O Si O Si O Si O O O O Si O Si O O Si O O O O O O Si O O O O Si O O O Si Si Si O O Si O O Si O Si O O Si Si O O Si O Si Si O Si Si O O O O O O O O O O O Si O O Si Si O O Hf Hf O O O Hf Hf O O O O Hf Hf O Hf O Hf Hf O O O O O O O Hf Hf O O O O O O O O O Hf Hf O O O Hf Hf O O Hf O Hf O O O O Hf O Hf Hf O Hf Hf O O O O O Hf O Hf O O O O Y O O Tl O Tl Y Tl Y Y Tl O O O O", "tags": "0000110011101101010100000011000010000101101100111010111101000110010010101112212211121221222121112122111121111221121212222122211122211222121212211111111111111111", "positions_angstrom": [[2.664, 7.051, 7.512], [5.564, 3.476, 7.983], [6.219, 0.589, 7.013], [2.446, 10.055, 8.923], [4.34, 4.167, 11.887], [5.476, 0.864, 10.138], [6.163, 3.412, 6.483], [1.375, 8.033, 5.479], [1.768, 9.617, 12.362], [6.629, 6.758, 10.111], [10.402, 7.176, 12.342], [8.824, 4.387, 7.301], [5.042, 5.636, 11.897], [8.4, 0.622, 12.531], [7.292, 1.156, 8.125], [0.834, 5.576, 10.395], [5.41, 6.345, 5.989], [4.027, 7.072, 9.875], [6.736, 7.254, 5.68], [0.337, 10.498, 10.225], [0.376, 8.959, 7.73], [8.032, 5.595, 7.981], [9.531, 3.603, 8.541], [0.558, 3.048, 8.563], [3.46, 4.846, 8.561], [6.916, 9.828, 6.279], [8.91, 0.433, 16.345], [7.963, 0.542, 10.897], [0.179, 8.973, 6.132], [4.008, 6.889, 5.295], [3.392, 2.081, 8.583], [5.607, 4.732, 5.665], [1.242, 4.244, 11.169], [7.649, 8.38, 6.471], [3.836, 6.4, 8.439], [9.908, 4.815, 6.16], [5.872, 1.86, 6.016], [0.608, 0.1, 11.833], [5.21, 6.528, 7.588], [1.08, 8.061, 10.053], [10.32, 2.65, 13.2], [7.77, 8.082, 8.081], [5.242, 6.966, 10.964], [9.184, 6.959, 9.983], [9.162, 8.438, 5.833], [3.307, 0.58, 7.961], [7.878, 6.809, 9.065], [0.854, 1.572, 12.491], [0.17, 4.023, 12.374], [0.934, 4.253, 6.055], [2.703, 4.337, 11.83], [4.21, 3.451, 8.847], [6.937, 0.881, 9.721], [7.513, 0.281, 13.831], [1.001, 9.397, 9.176], [7.828, 10.143, 15.402], [0.987, 2.714, 5.433], [4.672, 3.497, 10.414], [1.383, 4.032, 7.584], [1.86, 5.415, 5.421], [4.829, 0.07, 7.709], [1.149, 3.041, 10.061], [9.704, 10.123, 12.57], [2.594, 0.757, 6.506], [7.766, 3.491, 6.501], [10.284, 2.902, 14.761], [0.278, 0.039, 5.626], [2.464, 6.873, 5.892], [5.123, 8.242, 11.918], [0.528, 1.597, 7.815], [0.113, 6.983, 10.777], [1.073, 1.298, 6.285], [4.594, 8.473, 17.916], [8.542, 5.376, 15.001], [6.034, 7.074, 18.434], [2.39, 8.6, 23.284], [0.92, 8.603, 21.891], [7.983, 3.635, 18.439], [8.89, 8.611, 21.683], [2.392, 1.598, 23.284], [8.803, 8.461, 19.59], [5.162, 5.153, 18.068], [7.064, 8.958, 18.797], [1.244, 10.352, 23.705], [2.788, 7.829, 14.139], [2.391, 5.096, 23.282], [10.308, 3.35, 22.168], [10.214, 6.83, 19.899], [7.645, 5.102, 23.268], [3.689, 6.849, 23.654], [5.054, 6.851, 22.178], [1.838, 3.067, 17.373], [3.688, 10.349, 23.659], [7.585, 6.608, 19.659], [4.754, 6.932, 20.088], [6.392, 10.257, 16.141], [8.891, 1.601, 21.686], [4.756, 1.562, 17.497], [0.923, 5.099, 21.885], [5.052, 10.35, 22.181], [3.762, 4.987, 19.592], [0.36, 1.668, 17.78], [4.576, 10.123, 19.896], [9.626, 8.375, 17.724], [3.636, 8.604, 21.698], [0.399, 7.142, 15.895], [9.45, 5.684, 17.649], [6.944, 1.296, 18.882], [5.202, 3.515, 20.06], [6.166, 8.602, 21.885], [5.055, 3.35, 22.178], [8.952, 5.094, 19.533], [10.096, 3.508, 20.072], [6.168, 1.599, 21.892], [1.328, 4.935, 17.171], [10.31, 6.851, 22.167], [3.335, 8.511, 19.487], [8.941, 6.854, 23.636], [6.498, 10.348, 23.703], [7.643, 8.602, 23.27], [8.894, 5.103, 21.683], [0.809, 6.827, 17.924], [1.244, 3.351, 23.705], [8.94, 10.353, 23.647], [3.64, 1.597, 21.698], [1.657, 8.9, 18.315], [0.227, 10.178, 17.205], [8.539, 8.695, 15.03], [7.646, 1.6, 23.274], [10.306, 10.353, 22.171], [3.688, 3.346, 23.654], [3.665, 9.096, 13.056], [5.978, 3.016, 18.249], [6.168, 5.102, 21.884], [6.499, 3.354, 23.699], [1.247, 6.848, 23.699], [2.46, 6.55, 19.102], [8.939, 3.352, 23.639], [8.776, 6.99, 16.125], [3.64, 5.097, 21.698], [5.676, 10.366, 18.168], [0.922, 1.602, 21.889], [6.5, 6.852, 23.698], [9.821, 10.204, 19.861], [8.838, 2.177, 12.658], [0.648, 8.417, 14.136], [4.267, 0.128, 14.014], [1.01, 10.034, 15.521], [8.234, 5.54, 12.608], [6.533, 3.167, 16.157], [5.356, 5.47, 15.301], [4.826, 1.859, 15.205], [1.937, 5.143, 14.67], [9.06, 1.709, 19.408], [8.69, 3.589, 16.175], [3.666, 1.283, 11.605], [4.766, 3.228, 13.101], [2.738, 3.442, 19.019], [6.876, 6.912, 16.67], [3.018, 2.868, 15.842]]}, "structure_after_r2SCAN": {"cell_angstrom": [10.5, 10.5, 29.0], "elements": "O O Si O Si O Si O O O O Si O Si O O Si O O O O O O Si O O O O Si O O O Si Si Si O O Si O O Si O Si O O Si Si O O Si O Si Si O Si Si O O O O O O O O O O O Si O O Si Si O O Hf Hf O O O Hf Hf O O O O Hf Hf O Hf O Hf Hf O O O O O O O Hf Hf O O O O O O O O O Hf Hf O O O Hf Hf O O Hf O Hf O O O O Hf O Hf Hf O Hf Hf O O O O O Hf O Hf O O O O Y O O Tl O Tl Y Tl Y Y Tl O O O O", "tags": "0000110011101101010100000011000010000101101100111010111101000110010010101112212211121221222121112122111121111221121212222122211122211222121212211111111111111111", "positions_angstrom": [[2.664, 7.051, 7.512], [5.564, 3.476, 7.983], [6.219, 0.589, 7.013], [2.446, 10.055, 8.923], [4.417, 4.043, 11.809], [5.585, 0.374, 10.166], [6.163, 3.412, 6.483], [1.375, 8.033, 5.479], [1.698, 9.498, 12.239], [6.67, 6.741, 10.091], [10.343, 7.115, 12.256], [8.824, 4.387, 7.301], [5.138, 5.498, 11.808], [8.391, 0.702, 12.527], [7.292, 1.156, 8.125], [0.836, 5.494, 10.405], [5.41, 6.345, 5.989], [4.053, 7.036, 9.884], [6.736, 7.254, 5.68], [0.292, 10.439, 10.182], [0.376, 8.959, 7.73], [8.032, 5.595, 7.981], [9.531, 3.603, 8.541], [0.558, 3.048, 8.563], [3.46, 4.846, 8.561], [6.916, 9.828, 6.279], [8.621, 0.217, 16.195], [8.036, 0.915, 10.894], [0.179, 8.973, 6.132], [4.008, 6.889, 5.295], [3.392, 2.081, 8.583], [5.607, 4.732, 5.665], [1.289, 4.174, 11.178], [7.649, 8.38, 6.471], [3.836, 6.4, 8.439], [9.908, 4.815, 6.16], [5.872, 1.86, 6.016], [0.568, 0.039, 11.792], [5.21, 6.528, 7.588], [1.135, 7.985, 9.994], [10.479, 2.564, 13.327], [7.77, 8.082, 8.081], [5.291, 6.879, 10.952], [9.251, 6.952, 9.871], [9.162, 8.438, 5.833], [3.307, 0.58, 7.961], [7.902, 6.808, 9.049], [0.896, 1.466, 12.512], [0.319, 3.921, 12.458], [0.934, 4.253, 6.055], [2.8, 4.276, 11.697], [4.21, 3.451, 8.847], [6.968, 0.809, 9.722], [7.367, 0.259, 13.665], [1.016, 9.356, 9.173], [7.588, 9.965, 15.184], [0.987, 2.714, 5.433], [4.791, 3.39, 10.349], [1.383, 4.032, 7.584], [1.86, 5.415, 5.421], [4.829, 0.07, 7.709], [1.132, 2.985, 10.061], [9.632, 10.131, 12.488], [2.594, 0.757, 6.506], [7.766, 3.491, 6.501], [10.462, 2.807, 14.896], [0.278, 0.039, 5.626], [2.464, 6.873, 5.892], [5.162, 8.091, 11.961], [0.528, 1.597, 7.815], [0.132, 6.926, 10.721], [1.073, 1.298, 6.285], [4.28, 8.188, 17.546], [8.28, 5.136, 14.596], [5.718, 6.788, 18.061], [2.054, 8.284, 22.895], [0.583, 8.286, 21.501], [7.672, 3.354, 18.105], [8.554, 8.295, 21.294], [2.056, 1.282, 22.894], [8.459, 8.148, 19.219], [4.853, 4.88, 17.681], [6.741, 8.678, 18.438], [0.908, 10.035, 23.315], [2.66, 7.761, 14.11], [2.055, 4.78, 22.892], [9.972, 3.033, 21.779], [9.891, 6.513, 19.514], [7.308, 4.785, 22.879], [3.353, 6.532, 23.264], [4.718, 6.534, 21.789], [1.502, 2.811, 16.827], [3.352, 10.033, 23.27], [7.27, 6.313, 19.269], [4.445, 6.628, 19.695], [6.107, 10.018, 15.815], [8.555, 1.284, 21.297], [4.477, 1.299, 17.146], [0.586, 4.782, 21.496], [4.716, 10.034, 21.791], [3.417, 4.665, 19.185], [0.129, 1.401, 17.545], [4.252, 9.829, 19.536], [9.316, 8.063, 17.374], [3.3, 8.288, 21.309], [0.138, 6.905, 15.56], [9.128, 5.363, 17.233], [6.614, 1.018, 18.568], [4.858, 3.226, 19.68], [5.83, 8.285, 21.495], [4.719, 3.033, 21.788], [8.643, 4.801, 19.174], [9.775, 3.219, 19.687], [5.832, 1.282, 21.502], [1.089, 4.739, 16.809], [9.973, 6.534, 21.777], [3.041, 8.193, 19.147], [8.605, 6.537, 23.247], [6.162, 10.032, 23.313], [7.307, 8.285, 22.88], [8.558, 4.786, 21.294], [0.508, 6.547, 17.616], [0.908, 3.034, 23.315], [8.603, 10.037, 23.257], [3.304, 1.281, 21.308], [1.349, 8.592, 18.005], [-0.045, 9.941, 17.069], [8.293, 8.542, 14.733], [7.31, 1.283, 22.885], [9.97, 10.037, 21.782], [3.352, 3.029, 23.264], [3.559, 8.885, 12.914], [5.677, 2.737, 17.922], [5.832, 4.785, 21.494], [6.163, 3.037, 23.31], [0.91, 6.531, 23.31], [2.129, 6.262, 18.802], [8.603, 3.036, 23.25], [8.523, 6.775, 15.731], [3.304, 4.78, 21.308], [5.355, 10.092, 17.844], [0.586, 1.285, 21.5], [6.164, 6.536, 23.308], [9.511, 9.892, 19.415], [8.927, 2.185, 12.918], [0.507, 8.342, 14.019], [4.131, -0.005, 13.686], [0.766, 9.944, 15.374], [8.228, 5.035, 12.244], [6.311, 2.96, 15.851], [5.215, 5.214, 14.984], [4.681, 1.659, 14.947], [2.005, 5.218, 14.536], [8.741, 1.422, 19.03], [8.445, 3.448, 15.932], [3.672, 1.152, 11.48], [4.833, 3.043, 12.958], [2.453, 3.155, 18.479], [6.649, 6.673, 16.322], [2.836, 2.662, 15.42]]}, "run_times": ["melt and quench of 2 cells with the learned potential PET-MAD, 64 runs (160 atoms): 2,143 to 5,660 s each on 4 vCPUs (AMD EPYC, Intel Xeon).", "r²SCAN relaxation, 124 runs (160 atoms): 97 to 1,588 s each on 16 vCPUs (AMD EPYC, Intel Xeon).", "HSE06 single point, 4 runs (160 atoms): 531 to 1,010 s each on 16 vCPUs (AMD EPYC, Intel Xeon)."]}